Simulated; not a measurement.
{"formula": "Zr5Fe4Rh", "space_group": "P4/mmm", "property": "magnetic ground state among collinear orders", "method": {"name": "r²SCAN", "program": "dft", "known_error": "On metals of V to Ni other than oxides and halides in our tests, it told rightly whether a magnet has a net moment or is an antiferromagnet in 82 of 96, made strong magnets' net moments 14% too large on average, and gave moments to 13 of 22 that have no magnetic order. Its competing phases and elements may have used any of our builds. Put on one zero, their energies agreed within 0.13 meV per atom in nine of ten, but about one magnetic run in fifty ended in another state."}, "notes": ["The moments are spins alone, and a site's is that within a sphere whose radius is about 0.4 of its atom's shortest bond.", "A label such as Zr1 counts that element's sites, in the structure's order.", "Moments that are too large can reverse the polarisation's sign, as they do in iron.", "r²SCAN puts the magnetic metals Cr, Fe and Co too low in energy beside many of their compounds, so one that has been made can seem unstable, most of all where that element is among its competing phases.", "In our tests r²SCAN made most magnetic metals' net moments too large, a few by over half. A weak moment can be several times too large, and even a large one may not be real."], "caution": "Some of these results are doubtful; see the notes after them.", "structure": {"cell": {"a": 3.225, "c": 16.204}, "sites": [["Zr", "1a", 0, 0, 0], ["Zr", "2g", 0, 0, 0.2002], ["Zr", "2g", 0, 0, 0.3953], ["Fe", "2h", 0.5, 0.5, 0.0999], ["Fe", "2h", 0.5, 0.5, 0.3018], ["Rh", "1d", 0.5, 0.5, 0.5]], "relaxed_in": "r²SCAN", "starting_structure": "a calculated one from the Alexandria database"}, "values": {"magnetic_order": "ferrimagnetic", "kind_of_order_is_decided_in_this_method": false, "net_moment_μB_per_formula_unit": 3.21, "magnetisation_T": 0.22, "site_moments_μB": {"Zr1": -0.61, "Zr2": -0.55, "Zr3": -0.31, "Fe1": 2.14, "Fe2": 1.76, "Rh": -0.06}, "spin_polarisation_at_fermi_level_percent": -19, "list_of_orders": [{"order": "parallel spins on Fe1 and Fe2 with Zr1 and Zr2 opposed", "energy_meV_per_magnetic_atom": 0}, {"order": "spins opposed in none of the Fe2–Fe2 pairs at 3.23 Å, none of the Fe1–Fe1 pairs at 3.23 Å, none of the Fe1–Fe2 pairs at 3.27 Å and all of the Fe2–Fe2 pairs at 6.42 Å", "energy_meV_per_magnetic_atom": 4.5}, {"order": "spins opposed in none of the Fe2–Fe2 pairs at 3.23 Å, none of the Fe1–Fe1 pairs at 3.23 Å, half of the Fe1–Fe2 pairs at 3.27 Å and all of the Fe2–Fe2 pairs at 6.42 Å", "energy_meV_per_magnetic_atom": 21}, {"order": "spins opposed in all of the Fe2–Fe2 pairs at 3.23 Å, 4/5 of the Fe1–Fe1 pairs at 3.23 Å, none of the Fe1–Fe2 pairs at 3.27 Å and none of the Fe2–Fe2 pairs at 6.42 Å (1.2 μB on Fe)", "energy_meV_per_magnetic_atom": 121}]}, "ground_state": {"method": "r²SCAN", "program": "dft", "energy_above_hull_meV_per_atom": 92}, "notes_on_the_results": {"notes": ["By their coarse meshes of k-points, the list's energies can be several meV off.", "The polarisation is averaged over about 0.1 eV, and is negative since it favours the minority spin.", "The magnetic order is undecided, since the lowest states are too close to rank with confidence. One of them has opposed spins and no net moment, and the values are for another.", "This is the lowest state found from 34 collinear starts. The list's distances and energies, per Fe, are from rougher runs with fewer k-points, on the structure relaxed from parallel spins. With the two compared states relaxed and with the full k-points, the best other state whose large spins aren't parallel lies 2.3 meV per Fe higher. The list leaves out further states, from +24 up."]}}